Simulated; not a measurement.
{"formula": "MgV3(P2O7)2", "space_group": "P2_1/c", "property": "refractive index and optical absorption", "method": {"name": "r²SCAN+U by independent particles, moved to HSE06's gap, without excitons, local fields, phonons or spin–orbit coupling", "program": "dft", "known_error": "We have no test on magnets, and in our tests on 54 other crystals with direct gaps over 1.2 eV, it missed the refractive index measured below the gap by 3% on average."}, "notes": ["In a magnet one shift for all transitions is crude, and those within an ion's own shell, which colour many such crystals, are missing.", "The onsets share the error of HSE06's gap. In our tests on seven magnetic oxides of Ti or V, HSE06's gap was 0.9 to 2.2 eV wider than the measured one.", "The remaining notes are on the crystal's structure and ground state.", "In our tests on oxides, the gap in r²SCAN with a U missed measured ones by 0.5 eV on average, and was about as often too wide as too narrow.", "r²SCAN+U can choose the wrong magnetic order, or give one to a crystal that really has none."], "structure": {"cell": {"a": 7.234, "b": 7.388, "c": 9.718, "beta": 112.12}, "sites": [["Mg", "2a", 0, 0, 0], ["V", "2b", 0.5, 0, 0], ["V", "4e", 0.3203, 0.1373, 0.4849], ["P", "4e", 0.0806, 0.0887, 0.6986], ["P", "4e", 0.3567, 0.7046, 0.1822], ["O", "4e", 0.1328, 0.5507, 0.8283], ["O", "4e", 0.1246, 0.2355, 0.6053], ["O", "4e", 0.1538, 0.6, 0.1544], ["O", "4e", 0.2025, 0.1127, 0.8677], ["O", "4e", 0.2942, 0.6173, 0.5987], ["O", "4e", 0.471, 0.5867, 0.1134], ["O", "4e", 0.461, 0.7141, 0.3496]], "relaxed_in": "r²SCAN+U (U = 1 eV on V)", "starting_structure": "a calculated one from the Materials Project"}, "values": {"refractive_index_at_long_wavelengths": 1.74, "electronic_permittivity": 3.02, "refractive_index_at_589_nm": 1.76, "refractive_index_at_589_nm_by_polarisation": {"at 46° from a": 1.75, "at 24° from c": 1.75, "along b": 1.78}, "birefringence_at_long_wavelengths": 0.023, "birefringence_at_589_nm": 0.027, "abbe_number": 51, "onset_of_direct_absorption_at_1_per_μm_eV": 4.39, "onset_above_band_gap_eV": 0.79, "onset_of_direct_absorption_at_10_per_μm_eV": 5.04, "direct_absorption_at_589_nm_per_μm": 0, "efficiency_of_an_ideal_solar_cell_0.5_μm_thick_by_direct_absorption_percent": 0.0}, "ground_state": {"method": "r²SCAN+U", "program": "dft", "energy_above_hull_meV_per_atom": 56, "magnetic_order": "antiferromagnetic"}, "notes_on_the_results": {"notes": ["Every transition is moved up by 0.89 eV, which makes the least direct gap 3.62 eV, as in HSE06. That is also its band gap, to within 0.02 eV.", "The transition across r²SCAN+U's least direct gap is forbidden or nearly so: its Kane energy 2|p|²/m is under 0.01 eV. No transition at that point up to 3.0 eV higher has a mean Kane energy of 1 eV.", "Direct absorption that is under 1 per μm, but can still matter in a thick piece, begins at the least direct gap of 3.62 eV.", "Some polarisation reaches 1 per μm at 4.23 eV, and at 4.55 eV all of them do, a spread of 0.33 eV. The first polarisation lies at 18° from c and the last at 39° from c, 36° apart. In between, the strongest absorption falls back to 1.5 per μm, at 4.45 eV.", "Up to 11 eV, the mean ε₂, smoothed by 0.1 eV, has peaks of 0.82 at 5.1 eV, 0.58 at 6.2 eV and 2.8 at 9.6 eV."]}, "run_times": {"this_property": ["HSE06 single point with band energies (88 atoms, 8 k-points, bands at 1 k-point, spin-polarised): 4.3 min on 32 vCPUs (Intel Xeon).", "r²SCAN+U single point with independent-particle optics (88 atoms, 45 k-points, 590 bands, k·p interpolation between the k-points, spin-polarised): 5.7 min on 16 vCPUs (AMD EPYC).", "r²SCAN+U single point with independent-particle optics (88 atoms, 45 k-points, 1 k-point for the optics, 186 empty bands, spin-polarised): 15 min on 16 vCPUs (AMD EPYC).", "Together these used 7.8 vCPU-hours."]}}